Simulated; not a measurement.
{"reaction": "[InMe2Cl]2 → 2 InMe2Cl", "what": "Splitting the dimer of chlorodimethylindium, in the gas", "ligands": {"Me": "methyl"}, "about": "Each species is calculated as one uncharged molecule in vacuum, in its lowest form found, whatever its form in a real solid, liquid or vapour. Molecules are chosen to fill series, and some have never been made.", "series": ["Splitting the dimer of MMe2Cl, in the gas", "Splitting the dimer of InMe2Z, in the gas"], "method": {"program": "The DFT code, in Gaussian basis sets, with all electrons and scalar relativity (X2C).", "structures": "Shapes, conformers and spins were searched with the learned potential OrbMol-v2. The lowest few of each spin were then relaxed in PBE0-D3(BJ), which also gave the harmonic vibrations. That used x2c-TZVPPall on C and H, and the energies' basis on other atoms.", "energies": "Single points on those structures, each with a search for lower electronic states, in x2c-TZVPPall (quadruple zeta from K on) with added diffuse functions, and with no counterpoise correction. Open shells are unrestricted, and so is a singlet where that lowers it. Each species has the spin that is lowest in ωB97M-V, which is the main method. ωB97M(2) is a double hybrid.", "CCSD(T)": "On restricted Hartree–Fock orbitals, in x2c-TZVPPall, plus MP2's change on going to x2c-QZVPPall with added diffuse functions. Hf to Hg instead have cc-pwCVTZ-PP and cc-pwCVQZ-PP, with core potentials. The valence is correlated, with any shells just under it, and the rest is frozen. It isn't extrapolated to a complete basis.", "thermal_terms": "An ideal gas at 1 bar, of rigid rotors with PBE0-D3(BJ)'s unscaled harmonic vibrations. The entropy of modes under about 100 cm⁻¹ is damped by Grimme's formula. Only one conformer counts, so entropies and free energies of floppy molecules are rough. All the methods share these terms, and the spin–orbit shift.", "charges_and_bond_orders": "Intrinsic charges and spin populations come from the DFT code's own form of intrinsic atomic orbitals, and bond orders are Wiberg–Mayer indices in similar orbitals.", "spin_orbit_coupling": "Its shift is that of self-consistent two-component PBE0, in a triple-zeta basis with spin–orbit core potentials on heavy atoms. A light degenerate radical has its first-order lowering instead, and a free F, Cl or Br atom has its hydride's shift plus that lowering (an atom's from the DFT code's built-in PBE atom)."}, "check_against_measurements": "On 20 measured enthalpies of splitting dimers (halides of Li, Na, K, Al, Ga, In, Sn and Fe, and Al2Me6), ωB97M-V is off by a mean of 5 kJ/mol (3.1%), and passes the marks that were set beforehand. Its changes between like molecules are 14% off, and 28 of the 28 clear ones have the right sign. The other methods' mean errors are PBE0-D3(BJ) 3.7%, r²SCAN-D4 3.7%, ωB97M(2) 2.9%, CCSD(T) 1.5% on 12. CCSD(T)'s leaves out 2 cases with a free Cu atom or opposed spins, withheld by a rule made after this check showed that such values can be far off.", "check_of_the_search": "Of 139 random reactions that were searched again, with 2.5 times the effort and other random starts, 0 of 263 species and 2 of 32 saddles came out over 4 kJ/mol lower. The largest fall in a barrier was 41 kJ/mol (13%). The reaction enthalpies moved by a mean of 0.1 kJ/mol (0.04%). That leaves out 1 whose repeat hadn't ended.", "products_less_reactants": {"enthalpy_at_298_K_kJ_per_mol": {"ωB97M-V": 134.9, "PBE0-D3(BJ)": 130.9, "r²SCAN-D4": 136.4, "ωB97M(2)": 136.1, "CCSD(T)": 135.9}, "agreement": "The 5 values agree on its sign. They span 6 kJ/mol, or 4% of ωB97M-V's.", "its_parts_kJ_per_mol": {"ωB97M-V electronic energy": 140.7, "spin–orbit shift": -0.3, "PBE0-D3(BJ) zero-point energy": -3.6, "heating to 298 K": -1.9}, "PBE0-D3(BJ)_entropy_at_298_K_J_per_mol_K": 177, "ωB97M-V_Gibbs_energy_at_1_bar_kJ_per_mol": {"298 K": 82, "500 K": 44, "700 K": 6}, "D3(BJ)_dispersion's_part_of_PBE0's_value_kJ_per_mol": 19.0}, "ceilings_on_the_rate": {"method": "A rough ceiling, as no path was searched: the equilibrium constant, times the rate at which the two products would rejoin if every collision of hard spheres 5 Å across did so, and at most kT/h. A barrier to rejoining, a change of spin or the need to line up makes the real rate lower, perhaps by powers of ten. It's the forward rate alone, in the high-pressure limit, so a small molecule at a reactor's pressure can be far slower, and a surface far faster. The rates aren't checked against measurements, and an error of 10 kJ/mol changes one 8-fold at 300 °C. The methods share their entropies, whose error can be tenfold too, and isn't in the spread.", "200 °C": {"log10_of_the_rate_per_s": {"ωB97M-V": 3.9, "PBE0-D3(BJ)": 4.3, "r²SCAN-D4": 3.7, "ωB97M(2)": 3.7, "CCSD(T)": 3.8}, "spread_across_methods_in_powers_of_ten": 0.6, "in_ωB97M-V": {"set_by": "the products' parting", "ΔH_kJ_per_mol": 132, "log10_of_the_prefactor_of_exp(−ΔH/RT)_per_s": 18.5}}, "300 °C": {"log10_of_the_rate_per_s": {"ωB97M-V": 6.5, "PBE0-D3(BJ)": 6.9, "r²SCAN-D4": 6.4, "ωB97M(2)": 6.4, "CCSD(T)": 6.4}, "spread_across_methods_in_powers_of_ten": 0.5, "in_ωB97M-V": {"set_by": "the products' parting", "ΔH_kJ_per_mol": 131, "log10_of_the_prefactor_of_exp(−ΔH/RT)_per_s": 18.4}}, "400 °C": {"log10_of_the_rate_per_s": {"ωB97M-V": 8.3, "PBE0-D3(BJ)": 8.6, "r²SCAN-D4": 8.2, "ωB97M(2)": 8.2, "CCSD(T)": 8.3}, "spread_across_methods_in_powers_of_ten": 0.4, "in_ωB97M-V": {"set_by": "the products' parting", "ΔH_kJ_per_mol": 129, "log10_of_the_prefactor_of_exp(−ΔH/RT)_per_s": 18.3}}}, "species": [{"species": "[InMe2Cl]2", "name": "chlorodimethylindium dimer", "formula": "C4H12Cl2In2", "spin": "singlet", "starts_relaxed": {"by the learned potential": 48, "by DFT, until clearly higher": 1}, "in_PBE0-D3(BJ)": {"bonds_to_the_centre": [{"ligand": "Me", "count": 4, "distances_Å": {"In–C": 2.133}, "bond_order": 0.86, "relaxed_force_constant_N_per_m": 203, "ligand's_intrinsic_charge_e": -0.28}, {"ligand": "Cl", "count": 2, "binds": "bridging", "distances_Å": {"In–Cl": [2.585, 2.587]}, "sum_of_those_bonds'_orders": 0.95, "ligand's_intrinsic_charge_e": -0.38}], "angles_degrees": {"C–In–C": [144], "C–In–Cl": [103], "Cl–In–Cl": [88]}, "distance_between_the_centres_Å": 3.734, "bond_order_between_the_centres": 0.03, "centre's_charge_e": {"intrinsic": 0.94, "Bader": 1.35}, "dipole_moment_D": 0.07, "highest_filled_level_eV": -7.46, "orbital_gap_eV": 6.79, "zero_point_energy_kJ_per_mol": 381.6, "entropy_at_298_K_J_per_mol_K": 564, "strongest_harmonic_infrared_bands_[cm⁻¹,km/mol]": [[226, 165], [550, 54], [749, 244], [3064, 41], [3161, 27]], "atoms_Å": "In 0.000 0.000 0.000; C -0.299 0.528 -2.044; H -0.801 1.493 -2.110; H -0.903 -0.223 -2.554; H 0.673 0.595 -2.529; C -0.989 -0.702 1.754; H -1.658 -1.530 1.518; H -1.568 0.106 2.202; H -0.237 -1.040 2.465; Cl 1.445 1.946 0.900; In 3.591 0.501 0.895; C 3.806 -0.060 2.941; H 4.277 -1.041 3.007; H 4.416 0.665 3.481; H 2.817 -0.105 3.394; C 4.654 1.225 -0.805; H 5.230 2.114 -0.547; H 5.333 0.458 -1.177; H 3.936 1.476 -1.583; Cl 2.160 -1.422 -0.073"}}, {"species": "InMe2Cl", "name": "chlorodimethylindium", "formula": "C2H6ClIn", "spin": "singlet", "starts_relaxed": {"by the learned potential": 16, "by DFT, until clearly higher": 1}, "in_PBE0-D3(BJ)": {"bonds_to_the_centre": [{"ligand": "Me", "count": 2, "distances_Å": {"In–C": 2.135}, "bond_order": 0.86, "relaxed_force_constant_N_per_m": 200, "ligand's_intrinsic_charge_e": -0.28}, {"ligand": "Cl", "count": 1, "distances_Å": {"In–Cl": 2.374}, "bond_order": 0.84, "relaxed_force_constant_N_per_m": 171, "ligand's_intrinsic_charge_e": -0.45}], "angles_degrees": {"C–In–C": [140], "C–In–Cl": [110]}, "centre's_charge_e": {"intrinsic": 1.01, "Bader": 1.32}, "dipole_moment_D": 3.81, "highest_filled_level_eV": -7.59, "orbital_gap_eV": 6.36, "zero_point_energy_kJ_per_mol": 189.0, "entropy_at_298_K_J_per_mol_K": 370, "strongest_harmonic_infrared_bands_[cm⁻¹,km/mol]": [[331, 58], [542, 35], [733, 39], [755, 73], [3064, 14]], "atoms_Å": "In 0.000 0.000 0.000; C -0.372 -1.529 1.442; H -1.445 -1.584 1.624; H 0.118 -1.252 2.375; H -0.007 -2.501 1.113; C 0.916 0.268 -1.910; H 0.179 0.696 -2.589; H 1.737 0.978 -1.806; H 1.292 -0.667 -2.320; Cl -0.890 2.062 0.768"}}], "notes_on_the_results": {"remarks": ["The dimer is bridged by 2 Cl."]}, "run_times": ["search over shapes, conformers and spins, with the learned potential OrbMol-v2, 2 runs (10 to 20 atoms): 31 to 107 s each on 4 vCPUs (AMD EPYC).", "PBE0-D3(BJ) relaxations and vibrations, in the DFT code (20 atoms): 392 s on 8 vCPUs (AMD EPYC).", "single points in four functionals, with PBE0's charges and bond orders, in the DFT code (20 atoms): 201 s on 8 vCPUs (AMD EPYC).", "PBE0-D3(BJ) relaxations and vibrations, in the DFT code (10 atoms): 98 s on 4 vCPUs (AMD EPYC).", "single points in four functionals, with PBE0's charges and bond orders, in the DFT code (10 atoms): 98 s on 4 vCPUs (AMD EPYC).", "PBE0 single points without and with spin–orbit coupling, in the DFT code (20 atoms): 23 s on 8 vCPUs (AMD EPYC).", "CCSD(T) in a triple-zeta basis, and MP2 in a quadruple-zeta one, in the DFT code (20 atoms): 19 s on one H200.", "PBE0 single points without and with spin–orbit coupling, in the DFT code (10 atoms): 10 s on 4 vCPUs (AMD EPYC).", "CCSD(T) in a triple-zeta basis, and MP2 in a quadruple-zeta one, in the DFT code (10 atoms): 30 s on 16 vCPUs (AMD EPYC)."]}